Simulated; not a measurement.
{"film": "amorphous In–Zn oxide (In:Zn = 1:1)", "defect": "none", "method": "Plane-wave PAW DFT in VASP 6.6.1, with the potentials In_d, Ga_d_GW, Zn, O and H, at 450 eV, in a periodic amorphous cell of about 72 metal atoms, made self-consistent at the one k-point (¼, ¼, ¼). Each run begins with a rough one in PBEsol, which in a charged cell gives a BRMIX warning, as it starts from neutral atoms. Every run is a single point at a structure that r²SCAN relaxed in our DFT code, in a cell that a learned potential had quenched. r²SCAN and LAK are meta-GGAs, and HSE06 is a screened hybrid. A shift is a core electron's binding energy, as XPS sees it, less its element's mean in the perfect cell. An initial-state shift has no hole, and is that of the depth of r²SCAN's 1s level, for the metals too. A shift with the hole comes from the cost in total energy of taking an electron from one atom's O 1s, In 3d, Ga 2p or Zn 2p shell and out of the cell, while the valence electrons relax, without spin, and the atoms and the other core electrons are held. That cost less the 1s level's depth is set against its mean over eight O, or two atoms of that metal, drawn at random from the perfect cell, and the difference is added to the initial-state shift. So a cell's drawn atoms of one element have the same mean shift in every method, and the methods' agreement on the metals is partly by construction. The crystals were relaxed in r²SCAN in VASP, and then run likewise. In, Ga and Zn count as bonded to O within 2.65, 2.35 and 2.5 Å, and to H within 2.45, 2.2 and 2.25, and H to O within 1.3.", "film's_making": "The film is modelled by 7 cubic, periodic and stoichiometric cells of 162 atoms, with no surface and no hydrogen of their own. A learned potential cooled each from a melt, at 10 K/ps from 1,900 to 700 K, at no pressure. 5 more of this film's cells were dropped for beginning to crystallise. r²SCAN relaxed the cells to zero pressure, though a cube keeps a shear stress of about 1 GPa, and aged them: it put a vacancy (neutral, and +2) or a proton at each O, or a hydride beside each metal atom, relaxed, undid that and relaxed again, and kept any form that was over 0.04 eV lower with no O–O or metal–metal bond. A wider search can still find lower ones. A sputtered or ALD film isn't made so, and its structure may differ.", "known_errors": "An initial-state shift can have the wrong sign beside a defect: in our first 450 or so defects, r²SCAN's hole added 0.4 to 1.0 eV at a hydroxyl, and took 0.3 to 1.0 eV from a metal with trapped electrons, 0.2 ± 0.1 from a hydride's metal and 0.1 ± 0.2 from an O beside a vacancy. Beside a charged defect that was alone, with no free carriers, the shifts would be roughly 0.2 eV higher for each positive charge and lower for each negative one, which can be 100% of them, and that isn't added. The few drawn atoms leave the zero of the shifts with a hole unsure by about 0.04 eV, or 8% of a shift of 0.5 eV. In five defects' cells, a cutoff of 600 eV or four k-points moved r²SCAN's shifts by at most 0.01 eV, or 2% of their mean size. Between gases, such shifts were within about 5% of those of PySCF with all electrons, though each metal had only two or three gases. No larger cell was tried, and no second code has repeated a film.", "lab_check": "Against hydroxyls' measured O 1s shifts in eight crystalline hydroxides and oxyhydroxides, r²SCAN's were 14% (0.16 eV) off on average, mostly too small, which passes our bar of 25%. LAK's and HSE06's were 12% off. In amorphous InGaZnO₄, ZnGa₂O₄ and ZnAl₂O₄, seven separations of O 1s from a metal's line, less the same in that metal's own oxide, were 92% (0.23 eV) off in r²SCAN, which misses that bar, though the sources themselves scatter by 0.1 to 0.3 eV. The shifts of metal–metal bonds in GaSe and InSe had the right sign and were 33% too small, but are too few for a test. No shift at a vacancy or a hydride was checked.", "series": "XPS shifts: perfect cells of amorphous In–Zn oxide (In:Zn = 1:1)", "cell": {"name": "cell 7", "atoms": "In36 Zn36 O90", "side_Å": 12.81, "film's_density_g/cm³": 6.32}, "atoms": [{"line": "In 3d of atom 18", "neighbours": "O at 2.12, 2.15, 2.15, 2.17 and 2.19 Å; nearest metal Zn at 3.26 Å", "initial-state_shift_in_r²SCAN_eV": -0.14, "shift_with_the_hole_eV": {"r²SCAN": -0.16, "LAK": -0.15, "HSE06": -0.15}}, {"line": "In 3d of atom 20", "neighbours": "O at 2.09, 2.13, 2.13, 2.17 and 2.24 Å; nearest metal Zn at 2.89 Å", "initial-state_shift_in_r²SCAN_eV": -0.28, "shift_with_the_hole_eV": {"r²SCAN": -0.26, "LAK": -0.27, "HSE06": -0.27}}, {"line": "Zn 2p of atom 41", "neighbours": "O at 1.95, 1.96, 1.97 and 2.05 Å; nearest metal Zn at 3.03 Å", "initial-state_shift_in_r²SCAN_eV": 0.0, "shift_with_the_hole_eV": {"r²SCAN": -0.02, "LAK": -0.02, "HSE06": -0.02}}, {"line": "Zn 2p of atom 67", "neighbours": "O at 1.92, 1.93, 2.03 and 2.06 Å; nearest metal In at 3.12 Å", "initial-state_shift_in_r²SCAN_eV": -0.09, "shift_with_the_hole_eV": {"r²SCAN": -0.07, "LAK": -0.06, "HSE06": -0.07}}, {"line": "O 1s of atom 102", "neighbours_(and_how_many_O_each_metal_has)": "Zn at 1.90 Å (4 O), Zn at 1.98 Å (4 O), Zn at 2.00 Å (4 O), In at 2.13 Å (5 O)", "initial-state_shift_in_r²SCAN_eV": -0.09, "shift_with_the_hole_eV": {"r²SCAN": 0.08, "LAK": 0.04, "HSE06": 0.03}}, {"line": "O 1s of atom 124", "neighbours_(and_how_many_O_each_metal_has)": "Zn at 1.92 Å (4 O), In at 2.16 Å (6 O), In at 2.26 Å (5 O), In at 2.28 Å (6 O)", "initial-state_shift_in_r²SCAN_eV": -0.09, "shift_with_the_hole_eV": {"r²SCAN": -0.11, "LAK": -0.11, "HSE06": -0.11}}, {"line": "O 1s of atom 135", "neighbours_(and_how_many_O_each_metal_has)": "In at 2.01 Å (4 O), In at 2.07 Å (6 O), In at 2.10 Å (6 O)", "initial-state_shift_in_r²SCAN_eV": -0.12, "shift_with_the_hole_eV": {"r²SCAN": 0.04, "LAK": 0.06, "HSE06": 0.06}}, {"line": "O 1s of atom 136", "neighbours_(and_how_many_O_each_metal_has)": "Zn at 1.96 Å (4 O), Zn at 1.98 Å (4 O), In at 2.09 Å (5 O), In at 2.28 Å (6 O)", "initial-state_shift_in_r²SCAN_eV": 0.34, "shift_with_the_hole_eV": {"r²SCAN": 0.41, "LAK": 0.4, "HSE06": 0.41}}, {"line": "O 1s of atom 140", "neighbours_(and_how_many_O_each_metal_has)": "Zn at 2.11 Å (4 O), In at 2.14 Å (6 O), In at 2.23 Å (5 O), In at 2.26 Å (5 O)", "initial-state_shift_in_r²SCAN_eV": 0.43, "shift_with_the_hole_eV": {"r²SCAN": 0.25, "LAK": 0.26, "HSE06": 0.28}}, {"line": "O 1s of atom 142", "neighbours_(and_how_many_O_each_metal_has)": "Zn at 1.92 Å (4 O), Zn at 2.01 Å (4 O), In at 2.22 Å (5 O), In at 2.27 Å (6 O)", "initial-state_shift_in_r²SCAN_eV": -0.22, "shift_with_the_hole_eV": {"r²SCAN": -0.21, "LAK": -0.23, "HSE06": -0.24}}, {"line": "O 1s of atom 153", "neighbours_(and_how_many_O_each_metal_has)": "Zn at 1.92 Å (4 O), In at 2.10 Å (5 O), In at 2.25 Å (7 O)", "initial-state_shift_in_r²SCAN_eV": -0.14, "shift_with_the_hole_eV": {"r²SCAN": -0.3, "LAK": -0.28, "HSE06": -0.29}}, {"line": "O 1s of atom 156", "neighbours_(and_how_many_O_each_metal_has)": "Zn at 2.03 Å (4 O), Zn at 2.03 Å (4 O), In at 2.12 Å (5 O), In at 2.21 Å (5 O)", "initial-state_shift_in_r²SCAN_eV": 0.42, "shift_with_the_hole_eV": {"r²SCAN": 0.37, "LAK": 0.38, "HSE06": 0.39}}], "initial-state_shifts_of_all_its_atoms_in_r²SCAN_eV": {"In": {"atoms": 36, "standard_deviation": 0.25, "least": -0.58, "most": 0.47, "mean_by_neighbours,_where_three_or_more_have_them": {"the 21 with 5 O": 0.09, "the 13 with 6 O": -0.15}}, "Zn": {"atoms": 36, "standard_deviation": 0.22, "least": -0.49, "most": 0.34, "mean_by_neighbours,_where_three_or_more_have_them": {"the 35 with 4 O": 0.01}}, "O": {"atoms": 90, "standard_deviation": 0.28, "least": -0.64, "most": 0.75, "mean_by_neighbours,_where_three_or_more_have_them": {"the 7 with In2Zn": -0.21, "the 26 with In2Zn2": 0.04, "the 4 with In3": -0.14, "the 25 with In3Zn": 0.08, "the 5 with In4": 0.12, "the 10 with InZn2": -0.28, "the 11 with InZn3": 0.13}}}, "mean_binding_energy_of_O_1s_less_a_metal_line's,_less_the_same_in_its_crystalline_oxide_eV": {"In 3d, against In₂O₃": {"r²SCAN": -0.1, "LAK": -0.11, "HSE06": -0.11}, "Zn 2p, against ZnO": {"r²SCAN": -0.48, "LAK": -0.47, "HSE06": -0.43}}, "mean_seconds_for_one_hole_on_16_vCPUs,_with_the_last_two_starting_from_r²SCAN's_orbitals": {"the start in PBEsol": 219, "r²SCAN": 443, "LAK": 519, "HSE06": 2122}, "run_times": ["r²SCAN ground state, with core levels and field gradients, in VASP (162 atoms): 746 s on 16 vCPUs (AMD EPYC).", "single points with a core hole in r²SCAN, then LAK, then HSE06, in VASP, 12 runs (162 atoms): 2,298 to 4,215 s each on 16 vCPUs (AMD EPYC, Intel Xeon).", "LAK ground state, with core levels and field gradients, in VASP (162 atoms): 999 s on 16 vCPUs (AMD EPYC).", "HSE06 ground state, with core levels and field gradients, in VASP (162 atoms): 2,548 s on 16 vCPUs (Intel Xeon)."]}